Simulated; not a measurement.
{"formula": "Li5NpO6", "space_group": "C2/m", "property": "Bader charges", "method": {"name": "r²SCAN, with Bader's analysis of the density", "program": "our DFT code", "known_error": "In our tests on over 100 crystals, our DFT code's and VASP's mean charges of an element differed by 0.01 e in the median, and by about 0.3 e at most, in perchlorates, where our DFT code's match a calculation with all the electrons."}, "notes": ["Sites are numbered by element in the order of the structure's list, and are given only where an element's atoms differ by 0.05 e or more.", "A Bader charge is not an oxidation state: in a salt it's usually smaller, and in an alloy it also counts how the atoms share the space.", "Our own script averages the atoms' charges, and gives any maximum of the density on a bond between two like atoms of a non-metal or metalloid to those atoms.", "The values leave out spin–orbit coupling.", "The remaining notes are on the crystal's structure and ground state.", "Where empty 5f levels set the gap, that in r²SCAN can be far narrower than a hybrid functional's, and we haven't tested it against measurement.", "With spin–orbit coupling a gap in r²SCAN is usually too narrow, so it needn't be nearer the real one than the gap without."], "values": {"mean_charges_e": {"Li": 0.9, "Np": 2.84, "O": -1.22}, "charges_of_unlike_sites_e": {"O1": -1.17, "O2": -1.25}, "mean_basin_volumes_Å3": {"Li": 3.0, "Np": 12.8, "O": 14.3}}, "structure": {"cell": {"a": 5.183, "b": 9.032, "c": 5.132, "beta": 109.04}, "sites": [["Li", "2a", 0, 0, 0], ["Li", "4g", 0, 0.3145, 0], ["Li", "4h", 0, 0.1675, 0.5], ["Np", "2d", 0, 0.5, 0.5], ["O", "4i", 0.2612, 0, 0.7307], ["O", "8j", 0.2379, 0.3416, 0.7425]], "relaxed_in": "r²SCAN", "starting_structure": "a calculated one from the Alexandria database"}, "ground_state": {"method": "r²SCAN", "program": "our DFT code", "energy_above_hull_meV_per_atom": 0, "magnetic_order": "none"}, "run_times": {"this_property": ["Our DFT code, r²SCAN single point with Bader charges (12 atoms, 320 k-points): 26 s on 4 vCPUs (Intel Xeon)."]}}